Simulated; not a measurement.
{"defect": "a dangling bond on Ge, backed by three Ge", "passivant": "P in place of the Ge", "place": "0.8 Å into the Ge from interface 1, Ge(001) under GeO₂", "stack": "GeO₂ on Ge(001)", "series": ["one dangling bond's passivants (at H98, a dangling bond on Ge, backed by three Ge) in a stack of GeO₂ on Ge(001), by the passivant", "P in place of the Ge on the dangling bonds in a stack of GeO₂ on Ge(001)"], "model": "The clean cell has 193 atoms and is 11.4 × 11.4 Å in the plane. It repeats 18 Å of Ge and 11 Å of amorphous GeO₂, with no vacuum. In the plane the Ge has r²SCAN's lattice constant (a = 5.677 Å). The film is one small, fully bonded network of about 3.6 g/cm³, which stands in for the glass. The channel's atoms with one, two and three bonds to O number 4, 4 and 0 at interface 1, and 1, 4 and 3 at interface 2. The cell is one of 48 networks that were annealed by switching bonds under a model of springs, with six H atoms on chosen sorts of site. The learned potential PET-MAD relaxed the lowest, and r²SCAN chose among eight for a low energy, a clean gap, a small field in the channel and a usual density. The cell was aged until 47 anneals and pushes with PET-MAD proposed nothing that r²SCAN put 0.01 eV lower. r²SCAN then relaxed its atoms and its period. A real interface has many local structures, and this is only one.", "method": "Plane-wave PAW DFT in our DFT code, with waves that fade out about a cutoff of 510 eV and end at 561, the one k-point (¼, ¼, ¼) and 0.01 eV of Gaussian smearing. The meta-GGA r²SCAN and the screened hybrid HSE06 each relaxed all the atoms, at a fixed lattice. The learned potential PET-MAD, which knows no charge, relaxed 10 starts of the bare defect and 15 with the passivant, and proposed their forms. Rough neutral single points, and then the relaxed states' orbitals, suggested which charges could be stable with the Fermi level between about -1.6 and 1.6 eV on HSE06's scale below. No charge past ±4 was tried, nor past ±2 in a cell that differs from the clean one only by an O atom or an added H. r²SCAN relaxed the likeliest forms, and any that were built by rule, with the charge +1, 0 or −1 when bare and 0, −1 or −2 with the passivant. HSE06 relaxed the lowest of them, and further starts. Each charge's lowest state was then solved again with a free spin and a search for lower electronic states. A charge counts only if it stays at the defect, and its periodic images are removed by this study's own solution of Komsa and Pasquarello's model for layered dielectrics. The single points are only of the charges that HSE06 holds. So small a cell can't show a shallow level. A layer's band edges are calculated apart, in the same functional on a k-mesh, and lined up by the potential at its inner atoms. They are the bulk material's, and lack a thin layer's confinement, though a monolayer's are those of the lone sheet. A crystal's have r²SCAN's shift from spin–orbit coupling, which nothing else has, and a glass's lie in the tails of its bands. No energy has vibrations or temperature.", "known_errors": "Against 10 measured activation energies of H₂'s reaction with dangling bonds and of the H's loss, with zero-point terms, HSE06 was 0.35 eV off on average (16% of their size). That missed our marks, but beat predicting no change between like cases. The others' mean misses were: HISS 0.36 eV (17%), r²SCAN 0.39 eV (18%). At the Si and Ge of a channel, its barriers counted from H₂ in the gas were on average 0.33 eV too low (21%), and its energies to free an H atom 0.48 eV too high (18%). Some of the measured barriers count from H₂ dissolved in the oxide, which could move that first error by 0.1 eV (6%) either way. Those are all in Si, SiGe, SiC or SiO₂, and no other material's, passivant's or step's energy was checked. r²SCAN's anharmonic X–H stretches were on average 2.6% from 12 measured ones, some of them on free surfaces. That failed our check, as it did no better between like cases than predicting no change. Against 10 measured levels of dangling bonds at Si and SiC under SiO₂, HSE06 was 0.58 eV off on average (28% of the gap). That failed our check, as it did no better between like cases than predicting no change. On Si its +1/0 levels were on average 0.31 eV too low (28%), and its 0/−1 levels 0.13 eV too high (12%). On SiC those of a C adatom over a second-layer C, which may not be the measured centre, were 2.01 eV too high (62%). Against 46 measured levels of main-group defects in bulk crystals, placed in the middle of such stacks' channels, HSE06 gave a value for 43, and was 0.13 eV off on average (7% of the gap). That missed our marks, but beat predicting no change between like cases. Against 24 measured levels of transition metals placed likewise, HSE06 was 0.18 eV off on average (13% of the gap). That passed our check. Against 9 measured levels in insulators, which are less surely assigned, HSE06 gave a value for 7, and was 0.54 eV off on average (8% of the insulator's calculated gap), mostly too low. That missed our marks, but beat predicting no change between like cases. Against 36 measured valence offsets at insulators, HSE06 was 0.73 eV off on average (36% of their size), mostly too low. That missed our marks, but beat predicting no change between like cases. HSE06's isotropic hyperfine couplings were a median of 22% from 9 measured ones. That missed our marks, but beat predicting no change between like cases. This stack's HSE06 barrier for holes from Ge into amorphous GeO₂, as a mean over its interfaces, is 0.64 eV (16%) under the median of 3 laboratories' measurements, which span 0.9 eV. A 4×4 k-mesh moved r²SCAN's formation energies of seven defects by up to 0.03 eV (about 1%) in a stack on Si that is 12 Å wide, and a Si vacancy's by 0.18 eV (about 5%) in one of 11 Å. The search for forms had one round unless the method says two, and it can miss a lower one, above all in a glass. After one round, a harder search put some charge over 0.1 eV lower in r²SCAN in 18 of 70 random defects, by 0.55 eV on average (19% of those formation energies) and up to 1.3. After two, a third round did so in 8 of 50 others, by 0.47 eV on average (23% of those formation energies) and up to 1.0. A state with fewer than two unpaired electrons had our DFT code's light search for lower electronic states, and its standard one lowered none of 180 such states. In 139 defects, VASP's r²SCAN levels on the same structures differed by 0.02 eV on average (0.8% of the first layer's HSE06 gap). In 73 cases drawn at random, a wider search from another seed found a passivated form over 0.1 eV lower in r²SCAN for 21, by up to 3.44 eV (74% of its binding energy). In 69 cases, VASP's r²SCAN binding energy on the same structures differed by 0.03 eV on average (0.5%).", "notes": ["Bare: At a level outside the gap of Ge, one of the two charges would in time give its carrier to those bands. It stays at the defect here, since this thin cell's gap is wider or its own atoms hold it.", "With the passivant: Other charges were tried only in r²SCAN, which gave none that HSE06 took up. This cell can't show a shallow level."], "conventions": "Edges, levels and orbitals count from each functional's own valence edge of Ge, where that layer comes nearest to the bare defect. A built-in field makes that edge vary with depth, which moves any energy that changes the charge. A binding energy is what it takes to remove the passivant, and a reaction energy is negative where passivation gives energy off. A solid element has its r²SCAN structure, a dense k-mesh, and no spin unless it's Cr, Mn, Fe, Co or Ni. An energy at an edge or at mid-gap has the Fermi level there in Ge, and each defect in its lowest held charge. Atoms keep their numbers in the clean stack, added ones follow those, and z runs across the layers. Each near atom is at its periodic image nearest the defect, so a bond may cross the cell's edge. An IAO charge is an atom's charge in our DFT code's intrinsic atomic orbitals.", "band_edges_eV": {"HSE06": {"Ge": {"valence": 0.0, "conduction": 0.67}, "amorphous GeO₂": {"valence": -3.55, "conduction": 1.64}}, "HISS": {"Ge": {"valence": 0.0, "conduction": 0.93}, "amorphous GeO₂": {"valence": -4.05, "conduction": 2.23}}, "TASK": {"Ge": {"valence": 0.0, "conduction": 0.73}, "amorphous GeO₂": {"valence": -3.13, "conduction": 2.1}}, "r²SCAN": {"Ge": {"valence": 0.0, "conduction": 0.26}, "amorphous GeO₂": {"valence": -2.88, "conduction": 1.06}}, "G₀W₀ from HSE06, in the bulk crystal, on HSE06's scale, with no like correction to the defect's levels": {"known_error": "G₀W₀'s edges aren't shown to be better than the hybrids'.", "Ge": {"valence": -0.51, "conduction": 0.27}}}, "reaction_energy_at_mid-gap_eV": {"exchanging atoms with black P and Ge": {"HSE06": -0.7, "HISS": -0.83, "r²SCAN": -0.64}}, "effect on the gap of Ge": {"bare, it has a deep level in the gap; with the passivant, it is neutral across the gap": ["HSE06", "HISS"], "bare, it has the charge −1 across the gap, as a fixed charge or an ionised acceptor; with the passivant, it is neutral across the gap": ["r²SCAN"]}, "lowest_held_charges_as_the_Fermi_level_rises_through_that_gap": {"bare": {"HSE06": ["0", "−1"], "HISS": ["0", "−1"], "TASK": ["−1"], "r²SCAN": ["−1"]}, "passivated": {"HSE06": ["0"], "HISS": ["0"], "r²SCAN": ["0"]}}, "charge_transition_levels_eV": {"bare": {"+1/0": {"HSE06": -0.39, "HISS": -0.3, "TASK": -0.68}, "0/−1": {"HSE06": 0.06, "HISS": 0.32, "TASK": -0.1, "r²SCAN": -0.14}}, "passivated": "No deep level was found."}, "agreement_of_the_functionals": {"all_give_the_reaction_with_the_elements_one_sign": true, "all_give_one_effect_on_the_gap": false}, "bare_at_mid-gap_in_HSE06": [{"charge": "−1", "net_spin_moment_mu_B": 0, "atoms": [{"atom": "Ge93", "bonds_angstrom": {"Ge87": 2.465, "Ge97": 2.485, "Ge82": 2.522}, "bond_angles_degrees": [95.7, 97.2, 98.5], "iao_charge": -0.11, "iao_charge_in_the_clean_stack": 0.02}], "largest_move_of_a_host_atom_angstrom": {"within 5 Å": 0.53, "beyond": 0.05}, "localised_orbitals": [{"eV": -0.26, "spin": "both", "filling": 1.0, "share_on_the_near_atoms": 0.54, "largest_shares": {"Ge93": 0.27, "Ge97": 0.06, "Ge87": 0.06, "Ge92": 0.05}}], "included_correction_for_periodic_images_eV": 0.05}], "passivated_in_HSE06": [{"charge": "0", "net_spin_moment_mu_B": 0, "atoms": [{"atom": "P194", "bonds_angstrom": {"Ge87": 2.332, "Ge97": 2.368, "Ge82": 2.38}, "bond_angles_degrees": [104.5, 104.5, 106.7], "iao_charge": -0.16}], "new_bonds_angstrom": {"Ge82–P194": 2.38, "Ge87–P194": 2.33, "Ge97–P194": 2.37}, "largest_move_of_a_host_atom_angstrom": {"within 5 Å": 0.19, "beyond": 0.11}, "included_correction_for_periodic_images_eV": 0.0, "near_atoms_angstrom": {"P194": [0.0, 0.0, 0.0], "Ge87": [1.07, -1.34, -1.57], "Ge97": [-1.34, -1.44, 1.32], "Ge82": [-1.56, 1.27, -1.27], "O134": [-2.08, -0.12, 2.24], "O182": [2.32, 2.26, 1.38], "O183": [-0.5, -2.45, 2.51], "O150": [2.32, -2.43, 1.23], "Ge96": [3.0, -2.29, -0.4], "Ge78": [2.45, 0.06, -3.03], "Ge77": [-0.28, 2.79, -2.79], "Ge79": [-0.37, -2.88, -2.79], "Ge94": [2.81, 2.98, -0.16], "Ge74": [-3.14, -0.04, -2.67], "Ge90": [-2.76, 3.09, -0.04], "Ge92": [-3.14, -2.81, 0.3], "Ge86": [3.91, 1.35, -1.58]}}], "charges_tried_and_not_held_with_the_passivant": {"r²SCAN": {"−1": "an electron lay in the stack's own empty states, wholly or in part", "−2": "an electron lay in the stack's own empty states, wholly or in part"}}, "run_times": ["r²SCAN relaxation in our DFT code, 8 runs (192 to 193 atoms): 115 to 343 s each on 16 vCPUs (AMD EPYC).", "search of the defect's forms with the learned potential PET-MAD, 2 runs (192 atoms): 100 to 101 s each on 16 vCPUs (AMD EPYC, Intel Xeon).", "r²SCAN single point with a search for lower states in our DFT code, 4 runs (192 to 193 atoms): 159 to 509 s each on 16 vCPUs (AMD EPYC).", "r²SCAN rough single points on the proposed forms in our DFT code, 3 runs (192 atoms): 43 to 191 s each on 16 vCPUs (AMD EPYC, AMD EPYC 9755).", "HSE06 relaxation in our DFT code (193 atoms): 317 s on 32 vCPUs (AMD EPYC).", "HSE06 single point with a search for lower states in our DFT code, 3 runs (192 to 193 atoms): 44 to 48 s each on one H200.", "HSE06 relaxation in our DFT code, 2 runs (192 atoms): 18 to 29 s each on one H200.", "HSE06 relaxation in our DFT code, 2 runs (192 atoms): 19 to 25 s each on one H100.", "HSE06 single point with a search for lower states in our DFT code, 2 runs (192 atoms): 43 to 49 s each on one H100.", "HISS single point with a search for lower states in our DFT code, 2 runs (192 atoms): 57 to 79 s each on one H100.", "HISS single point with a search for lower states in our DFT code, 3 runs (192 to 193 atoms): 57 to 104 s each on one H200.", "TASK single point with a search for lower states in our DFT code, 4 runs (192 to 193 atoms): 150 to 409 s each on 16 vCPUs (AMD EPYC).", "r²SCAN relaxation in our DFT code, 4 runs (192 atoms): 13 to 21 s each on one H100.", "r²SCAN single point with a search for lower states in our DFT code (192 atoms): 13 s on one H100."]}